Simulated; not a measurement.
{"material": "amorphous SiO₂/largely crystalline HfO₂ with an oxide layer of 50% Sm and 50% V", "family": "dipole layers between amorphous silica and largely crystalline hafnia", "design": {"dopant": "Sm", "codopant": "V", "share": 50}, "added_cations_1e14_per_cm2": {"Sm": 3.63, "V": 3.63}, "method": "Learned potentials made this structure. NEP89 quenched the two films, and PET-MAD relaxed them, and then, with every mass set to 25 u, melted the middle of the stack at 5000 K, held it at 3200 K for 4.5 ps, cooled it to 1400 K in 9 ps and then to 100 K, and relaxed it. r²SCAN in our DFT code at 500 eV (PAW, Γ point, dipole correction) then relaxed it for up to 12 steps, towards 0.12 eV/Å. Atoms tagged 0 stayed where the potentials put them, and those tagged 2 moved as one body. The undoped stacks' and crystalline oxides' values were calculated beforehand in our DFT code, with the same PAW files. A threshold shift is the vacuum step of a blank, which is the same stack with a layer of HfO₂, less this stack's. The learned potential is poor for open 4f shells, so it melted Y in place of Sm, and only the DFT relaxation tells the two apart. There Sm is trivalent, with its 4f electrons held in the core, so their levels are left out of the gap.", "check_against_measurements": "This method missed its check: for six elements, differences between mean shifts were 0.32 V off, where 0.25 was allowed and predicting no change gives 0.44. That supports a large change's direction, and not its size. The other quantities are unchecked. No measured shift was compared for Sm. No measured shift was compared for V.", "limits": "There is no silicon channel, gate metal or fixed charge, and the layer was put at the interface by hand. The potentials have no explicit long-range electrostatics. PET-MAD's energies favour large dipoles more than r²SCAN's do, so it probably exaggerates differences between layers. The slab's free faces can set its gap. The melt's height is fixed by an assumed volume for each oxide, which the added thickness mostly repeats.", "note": "This is one small glass. Its step scatters from glass to glass by 0.6 to 1.2 V, depending on the layer, so only the mean of many is a prediction. A state's shares are as our DFT code divides it among the atoms, and another division would give other shares.", "caution": "Some of these results are doubtful; see the notes after them.", "zero_of_the_shifts": "The blank only adds HfO₂ to HfO₂, which should shift nothing, yet its vacuum step lies 0.26 ± 0.05 V from that of the stack with no layer, for an unknown cause. So the zero of these shifts is unsure by about that much, and those from the blank were mostly more negative than the measured ones. This layer's mean shift is negative from the blank and positive from the stack with no layer, so the calculation doesn't show which way it moves a threshold.", "threshold_shift_of_all_cells_V": {"mean": -0.241, "standard_error": 0.066, "cells": 127, "mean_from_the_stack_with_no_layer": 0.026}, "r2SCAN": {"vacuum_step_hafnia_less_silica_eV": -1.645, "slab_gap_eV": 1.849, "highest_filled_state_shares": {"Si": 0.03, "O": 0.95, "Hf": 0.0, "Sm": 0.01, "V": 0.0}, "lowest_empty_state_shares": {"Si": 0.0, "O": 0.26, "Hf": 0.04, "Sm": 0.0, "V": 0.7}, "threshold_shift_V": 0.272, "largest_force_left_eV_per_angstrom": 0.068, "dopants": {"Sm": {"effective_coordination_number": 5.55, "oxygen_bond_angstrom": 2.333, "share_of_its_oxygens_on_Si": 0.35, "share_of_its_oxygens_on_Hf": 0.4}, "V": {"effective_coordination_number": 3.75, "oxygen_bond_angstrom": 1.711, "share_of_its_oxygens_on_Si": 0.06, "share_of_its_oxygens_on_Hf": 0.56}}, "Si_O_Si_bridges": 44, "oxygens_on_one_Si": 8, "O_O_bonds": 0}, "structure_from_the_learned_potentials": {"cell_angstrom": [10.5, 10.5, 30.0], "elements": "Si Si Si O Si O Si O O O O Si Si Si Si O O Si O Si Si O O Si O Si O O Si O O Si O Si O Si Si O Si Si Si O O O O O O O O Si O O O O Si O O O O O O O O O O O O O O O O O O Hf Hf O O O O O O O O O Hf O O O O O O O O Hf O O O Hf O Hf O O Hf O Hf Hf Hf O O O Hf O O Hf Hf O O Hf O O Hf Hf O O O Hf Hf O O Hf Hf O Hf O O O O Hf Hf O O Hf O O Sm Sm O O O O O O Sm O O V O O V O O O V O O O V Sm", "tags": "101111000111011101011101101001101000010001110000010101001001000001010111211112112111222122212111221211221122222222112222112121111211212112121221111111111111111111111111", "positions_angstrom": [[2.86, 6.277, 11.654], [4.583, 10.281, 6.344], [5.68, 5.965, 11.273], [0.115, 0.48, 12.013], [8.142, 9.273, 13.46], [8.322, 3.944, 10.317], [7.96, 3.932, 8.73], [3.571, 0.845, 5.587], [2.392, 4.998, 7.849], [3.509, 10.442, 12.902], [5.853, 6.825, 9.911], [8.505, 6.579, 12.171], [2.43, 1.911, 6.103], [3.405, 1.088, 11.811], [4.517, 3.192, 10.545], [3.119, 0.748, 10.206], [4.439, 0.126, 7.947], [1.823, 3.49, 11.592], [9.932, 1.533, 7.603], [9.261, 3.829, 11.618], [9.556, 10.292, 11.073], [4.403, 6.391, 12.157], [4.771, 2.489, 9.125], [1.864, 7.669, 13.942], [5.469, 4.422, 10.835], [3.667, 1.329, 8.749], [3.033, 6.331, 10.035], [2.744, 3.464, 5.675], [8.448, 7.494, 6.901], [8.716, 7.704, 13.297], [4.694, 2.103, 11.742], [3.612, 7.319, 6.632], [2.148, 4.923, 12.295], [7.721, 10.218, 6.163], [0.664, 5.128, 5.983], [2.115, 6.365, 8.68], [6.062, 6.389, 8.37], [8.557, 2.822, 12.722], [2.249, 4.91, 6.224], [8.604, 1.15, 8.456], [9.87, 1.815, 5.999], [2.208, 2.13, 12.437], [10.301, 9.065, 10.266], [8.843, 6.983, 10.638], [9.361, 3.34, 5.662], [0.924, 1.578, 5.534], [7.606, 2.42, 8.272], [9.434, 7.773, 8.179], [8.337, 8.736, 5.861], [9.97, 7.612, 9.665], [4.711, 6.505, 7.51], [2.909, 3.526, 10.393], [7.852, 10.403, 7.776], [8.239, 9.801, 11.91], [9.651, 4.77, 6.405], [9.295, 4.494, 7.978], [0.682, 6.555, 9.432], [6.132, 10.405, 5.818], [3.072, 6.178, 5.575], [9.425, 5.249, 12.415], [4.128, 8.732, 6.045], [7.008, 7.414, 7.595], [8.808, 6.131, 6.071], [6.715, 4.896, 8.36], [2.352, 7.602, 7.641], [6.65, 9.321, 14.088], [8.712, 0.802, 5.42], [2.05, 7.487, 12.324], [2.51, 1.845, 7.731], [8.98, 0.856, 9.972], [6.96, 6.104, 12.216], [0.266, 3.396, 11.194], [8.628, 1.687, 24.507], [3.128, 6.955, 20.39], [8.436, 10.347, 20.299], [2.041, 8.613, 20.4], [4.539, 8.744, 20.829], [8.598, 3.438, 22.553], [1.908, 0.377, 18.566], [4.989, 8.615, 16.872], [0.943, 8.673, 24.58], [1.916, 5.101, 20.757], [7.227, 5.323, 20.453], [1.918, 1.667, 20.706], [4.752, 5.175, 23.037], [8.631, 8.679, 24.516], [8.595, 10.426, 22.561], [1.842, 3.421, 18.676], [5.872, 3.429, 22.74], [3.382, 1.68, 24.519], [8.601, 6.937, 22.551], [4.524, 1.742, 20.932], [0.628, 6.932, 22.751], [3.072, 3.387, 20.517], [6.896, 3.356, 18.893], [8.746, 4.497, 14.992], [3.383, 8.67, 24.507], [7.342, 6.928, 24.133], [9.749, 1.653, 20.905], [10.008, 5.183, 23.038], [7.26, 1.572, 20.651], [4.713, 6.978, 18.968], [7.336, 3.433, 24.133], [3.349, 6.909, 22.559], [5.694, 5.059, 19.064], [3.017, 10.315, 20.442], [10.008, 8.678, 23.05], [3.342, 10.432, 22.562], [3.343, 3.42, 22.553], [3.381, 5.166, 24.513], [10.008, 1.681, 23.045], [0.941, 1.681, 24.575], [0.938, 5.181, 24.571], [7.339, 10.43, 24.141], [5.555, 8.923, 18.777], [4.565, 5.017, 17.181], [0.62, 3.431, 22.754], [2.093, 10.427, 24.15], [6.192, 8.676, 24.565], [0.621, 10.428, 22.767], [8.341, 3.456, 20.413], [0.37, 4.826, 15.292], [6.187, 5.18, 24.562], [6.934, 0.089, 18.461], [8.628, 5.187, 24.504], [0.595, 5.164, 19.202], [5.786, 1.654, 19.304], [3.332, 7.573, 14.703], [4.429, 0.063, 18.974], [2.091, 6.923, 24.144], [8.446, 7.013, 20.55], [4.511, 5.084, 20.793], [4.751, 1.68, 23.043], [9.567, 8.731, 20.98], [6.189, 1.686, 24.566], [7.327, 6.143, 17.908], [9.578, 0.3, 18.72], [4.759, 8.674, 23.04], [0.47, 1.72, 19.26], [5.867, 10.43, 22.756], [7.258, 8.515, 19.916], [2.092, 3.427, 24.142], [5.874, 6.925, 22.742], [3.823, 2.489, 16.445], [8.682, 10.446, 16.557], [0.885, 0.543, 13.93], [10.114, 5.472, 17.023], [8.06, 1.916, 15.566], [9.812, 3.434, 19.004], [2.144, 6.343, 18.632], [0.944, 6.432, 14.476], [9.748, 5.204, 20.872], [3.426, 7.005, 16.892], [8.731, 8.143, 16.693], [0.342, 0.441, 16.323], [8.843, 2.913, 14.478], [2.104, 4.55, 16.252], [0.103, 2.83, 14.612], [8.854, 6.682, 17.452], [9.72, 6.914, 18.962], [2.996, 0.095, 15.823], [1.769, 8.538, 17.116], [1.788, 10.179, 16.916], [1.202, 9.044, 14.271], [4.379, 3.295, 18.923], [9.134, 10.138, 14.417], [3.328, 3.735, 17.266], [4.565, 9.426, 14.631]]}, "structure_after_r2SCAN": {"cell_angstrom": [10.5, 10.5, 30.0], "elements": "Si Si Si O Si O Si O O O O Si Si Si Si O O Si O Si Si O O Si O Si O O Si O O Si O Si O Si Si O Si Si Si O O O O O O O O Si O O O O Si O O O O O O O O O O O O O O O O O O Hf Hf O O O O O O O O O Hf O O O O O O O O Hf O O O Hf O Hf O O Hf O Hf Hf Hf O O O Hf O O Hf Hf O O Hf O O Hf Hf O O O Hf Hf O O Hf Hf O Hf O O O O Hf Hf O O Hf O O Sm Sm O O O O O O Sm O O V O O V O O O V O O O V Sm", "tags": "101111000111011101011101101001101000010001110000010101001001000001010111211112112111222122212111221211221122222222112222112121111211212112121221111111111111111111111111", "positions_angstrom": [[2.881, 6.336, 11.626], [4.583, 10.281, 6.344], [5.703, 5.992, 11.271], [0.222, 0.518, 11.923], [8.28, 9.319, 13.446], [8.319, 3.976, 10.316], [7.96, 3.932, 8.73], [3.571, 0.845, 5.587], [2.392, 4.998, 7.849], [3.445, 10.525, 12.903], [5.867, 6.842, 9.908], [8.531, 6.621, 12.167], [2.43, 1.911, 6.103], [3.394, 1.151, 11.787], [4.543, 3.222, 10.53], [3.103, 0.772, 10.202], [4.439, 0.126, 7.947], [1.845, 3.572, 11.547], [9.932, 1.533, 7.603], [9.288, 3.873, 11.589], [9.63, 10.319, 11.031], [4.42, 6.436, 12.141], [4.771, 2.489, 9.125], [1.906, 7.719, 13.889], [5.501, 4.442, 10.852], [3.667, 1.329, 8.749], [3.056, 6.36, 10.015], [2.744, 3.464, 5.675], [8.448, 7.494, 6.901], [8.776, 7.73, 13.305], [4.707, 2.127, 11.724], [3.612, 7.319, 6.632], [2.159, 4.991, 12.273], [7.721, 10.218, 6.163], [0.664, 5.128, 5.983], [2.115, 6.365, 8.68], [6.062, 6.389, 8.37], [8.616, 2.853, 12.697], [2.249, 4.91, 6.224], [8.604, 1.15, 8.456], [9.87, 1.815, 5.999], [2.241, 2.236, 12.41], [10.352, 9.09, 10.216], [8.862, 7.036, 10.643], [9.361, 3.34, 5.662], [0.924, 1.578, 5.534], [7.606, 2.42, 8.272], [9.434, 7.773, 8.179], [8.337, 8.736, 5.861], [9.99, 7.631, 9.654], [4.711, 6.505, 7.51], [2.945, 3.593, 10.366], [7.852, 10.403, 7.776], [8.331, 9.813, 11.893], [9.651, 4.77, 6.405], [9.295, 4.494, 7.978], [0.688, 6.553, 9.444], [6.132, 10.405, 5.818], [3.072, 6.178, 5.575], [9.446, 5.286, 12.398], [4.128, 8.732, 6.045], [7.008, 7.414, 7.595], [8.808, 6.131, 6.071], [6.715, 4.896, 8.36], [2.352, 7.602, 7.641], [6.839, 9.429, 14.185], [8.712, 0.802, 5.42], [2.055, 7.554, 12.266], [2.51, 1.845, 7.731], [8.988, 0.876, 9.969], [6.978, 6.165, 12.223], [0.293, 3.462, 11.149], [8.58, 1.707, 24.464], [3.104, 6.966, 20.349], [8.403, 10.362, 20.262], [2.023, 8.629, 20.356], [4.508, 8.757, 20.791], [8.55, 3.458, 22.51], [1.896, 0.382, 18.564], [5.03, 8.649, 16.852], [0.896, 8.693, 24.538], [1.878, 5.103, 20.729], [7.206, 5.344, 20.414], [1.877, 1.694, 20.671], [4.705, 5.195, 22.994], [8.584, 8.699, 24.474], [8.548, 10.446, 22.518], [1.832, 3.436, 18.612], [5.825, 3.448, 22.698], [3.335, 1.7, 24.476], [8.553, 6.957, 22.508], [4.484, 1.756, 20.897], [0.58, 6.951, 22.708], [3.035, 3.401, 20.475], [6.877, 3.363, 18.874], [8.769, 4.571, 14.97], [3.336, 8.69, 24.464], [7.294, 6.948, 24.09], [9.717, 1.677, 20.86], [9.96, 5.203, 22.995], [7.227, 1.59, 20.638], [4.7, 6.986, 18.935], [7.289, 3.453, 24.09], [3.301, 6.929, 22.516], [5.684, 5.073, 19.037], [2.985, 10.338, 20.405], [9.96, 8.698, 23.007], [3.295, 10.452, 22.519], [3.296, 3.439, 22.51], [3.334, 5.186, 24.47], [9.961, 1.701, 23.002], [0.894, 1.701, 24.532], [0.891, 5.201, 24.528], [7.292, 10.45, 24.098], [5.534, 8.934, 18.77], [4.614, 4.979, 17.15], [0.573, 3.451, 22.712], [2.045, 10.446, 24.108], [6.145, 8.696, 24.522], [0.574, 10.448, 22.724], [8.319, 3.473, 20.373], [0.412, 4.872, 15.256], [6.14, 5.199, 24.519], [6.914, 0.1, 18.47], [8.581, 5.207, 24.461], [0.575, 5.175, 19.168], [5.763, 1.665, 19.292], [3.397, 7.609, 14.59], [4.408, 0.074, 18.948], [2.044, 6.942, 24.101], [8.442, 7.028, 20.499], [4.481, 5.094, 20.755], [4.704, 1.7, 23.0], [9.536, 8.75, 20.935], [6.142, 1.706, 24.523], [7.318, 6.128, 17.86], [9.558, 0.309, 18.701], [4.712, 8.694, 22.997], [0.437, 1.73, 19.216], [5.82, 10.45, 22.714], [7.24, 8.514, 19.873], [2.045, 3.447, 24.099], [5.826, 6.945, 22.699], [3.83, 2.497, 16.394], [8.629, 10.448, 16.49], [1.004, 0.636, 13.91], [10.149, 5.45, 17.001], [8.03, 1.98, 15.499], [9.79, 3.448, 18.964], [2.122, 6.349, 18.611], [1.024, 6.463, 14.447], [9.723, 5.221, 20.833], [3.422, 6.968, 16.803], [8.736, 8.086, 16.602], [0.357, 0.514, 16.358], [8.856, 2.984, 14.454], [2.151, 4.593, 16.208], [0.12, 2.899, 14.612], [8.849, 6.641, 17.381], [9.698, 6.911, 18.898], [3.006, 0.132, 15.846], [1.741, 8.553, 17.092], [1.784, 10.195, 16.914], [1.239, 9.06, 14.314], [4.355, 3.296, 18.888], [9.289, 10.213, 14.344], [3.344, 3.736, 17.234], [4.656, 9.499, 14.612]]}, "notes_on_the_results": {"known_limit": "Where our DFT code holds a lanthanide's 4f shell in the core, it uses pslibrary's PAW files with an added f projector. That projector was set by agreement with VASP, so a repeat in VASP isn't wholly independent. "}, "run_times": ["melt and quench of 2 cells with the learned potential PET-MAD, 64 runs (168 atoms): 2,203 to 5,305 s each on 4 vCPUs (AMD EPYC, Intel Xeon).", "r²SCAN relaxation in our DFT code, 128 runs (168 atoms): 153 to 782 s each on 16 vCPUs (AMD EPYC, Intel Xeon).", "HSE06 single point in our DFT code, 4 runs (168 atoms): 536 to 917 s each on 16 vCPUs (AMD EPYC)."]}